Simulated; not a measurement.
{"formula": "BaLaFe2O6", "space_group": "P4/mmm", "property": "magnetocrystalline anisotropy and orbital moments", "method": {"name": "r²SCAN with spin–orbit coupling, by second variation with a local stand-in for r²SCAN's exchange–correlation kernel in the spins' response", "program": "dft", "known_error": "On 20 ferromagnetic metals in our tests, given their measured structures and orders, it had the measured easy direction for 15 and the anisotropy constant within a factor of two for 10, but another order can reverse its sign."}, "notes": ["These values belong to the calculated collinear order, which may well not be the real one, and another order would have others.", "The finest k-mesh has 1,600 points, with 138 empty bands and a smearing of 0.1 eV.", "An element's sites are numbered as they come in the structure.", "The remaining notes are on the crystal's structure and ground state.", "r²SCAN+U can choose the wrong magnetic order, or give one to a crystal that really has none."], "caution": "The crystal's structure or ground state is in some doubt; see the notes after the results.", "structure": {"cell": {"a": 3.944, "c": 7.843}, "sites": [["Ba", "1a", 0, 0, 0], ["La", "1b", 0, 0, 0.5], ["Fe", "2h", 0.5, 0.5, 0.2504], ["O", "1c", 0.5, 0.5, 0], ["O", "1d", 0.5, 0.5, 0.5], ["O", "4i", 0, 0.5, 0.2696]], "relaxed_in": "r²SCAN+U (U = 2.5 eV on Fe)", "starting_structure": "a guess, made by putting other elements into another crystal's structure, and relaxing or resizing it with learned potentials"}, "values": {"anisotropy_constant_MJ_per_m3": null}, "ground_state": {"method": "r²SCAN+U", "program": "dft", "energy_above_hull_meV_per_atom": 5, "magnetic_order": "antiferromagnetic"}, "notes_on_the_results": {"notes": ["None of the figures below is given as a value, since it is an oxide or a halide that comes out as a metal, which is often false and then spoils the anisotropy.", "Spin–orbit coupling is added to the collinear state by second variation. In r²SCAN the spin moments within atomic spheres are Fe ±3.53, O2 ±0.07, O3 ±0.16 μB. This calculation leaves out the U, so its moments and gap differ from the ground state's.", "The spins come out lying in the plane at right angles to c. Along c they cost 0.150 meV per magnetic atom more, so K = −0.394 MJ/m³, to within about 0.013 from the k-points and their smearing.", "Orbital moments within atomic spheres, in second variation, with the spins along c and then along a, and positive where parallel to the atom's spin: Fe 0.016 and 0.015; O3 0.002 and 0.001 μB.", "In the calculated order, spins are opposed in half of the Fe–Fe pairs at 3.92 Å and in none at 3.94 Å. The real crystal's pattern can be another.", "The remaining notes are on the crystal's structure and ground state.", "The Fe ions lie on a symmetry axis and, by a rough count from the net moment, may have their d level partly filled, and no run started from a Jahn–Teller distortion that alternates from ion to ion. So r²SCAN+U could have missed a gap that needs such a distortion, or an order of the orbitals or charges.", "The crystal comes out as a metal with its U, which suits insulators: a U favours moments, and an order of charges or orbitals that would open a gap can be missed."]}, "run_times": {"this_property": ["r²SCAN single point with force-theorem magnetic anisotropy, 2 runs (20 atoms, 200 k-points, spin-polarised): 67 s and 2.3 min (1,600-point k-mesh for the non-self-consistent bands) on 16 vCPUs (AMD EPYC).", "pymatgen, Ewald sums of magnetic dipoles: 1 s on 4 vCPUs (AMD EPYC).", "Together these used 54 vCPU-minutes."]}}